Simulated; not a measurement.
{"formula": "DyCoGa", "space_group": "Pnma", "property": "plasma frequency and Fermi velocity", "method": {"name": "r²SCAN", "program": "Our DFT code and BoltzTraP2 26.3.1", "known_error": "In our tests on 28 metals, its plasma frequencies missed the measured ones by 13% in the median and were mostly too high, most of all in the magnets Fe and FeSn, at 1.7 and 2.6 times the measured."}, "notes": ["BoltzTraP2 interpolated the bands from 5317 irreducible k-points. The sums over the Fermi surface are at 300 K, without spin–orbit coupling. The plasma frequency is Drude's, unscreened. All electrons are taken to have one mean free path λ, which isn't calculated. Correlations that make electrons heavier are left out.", "These are the figures of the magnetic order that is given, and can change much with that order.", "The remaining notes are on the crystal's structure and ground state.", "Dy is calculated as trivalent, with its 4f electrons held in the core, so their moment and levels are left out. Its PAW file is pslibrary's, regenerated with an added f projector that was set by agreement with VASP.", "r²SCAN puts the magnetic metals Cr, Fe and Co too low in energy beside many of their compounds, so one that has been made can seem unstable, most of all where that element is among its competing phases.", "r²SCAN can give a metal moments that are too large, or that the real one lacks, and can choose the wrong order."], "caution": "The crystal's structure or ground state is in some doubt; see the notes after the results.", "structure": {"cell": {"a": 7.194, "b": 4.414, "c": 6.764}, "sites": [["Dy", "4c", 0.023, 0.25, 0.194], ["Co", "4c", 0.3472, 0.25, 0.9305], ["Ga", "4c", 0.1935, 0.25, 0.6064]], "relaxed_in": "r²SCAN", "starting_structure": "a calculated one from the Materials Project"}, "values": {"plasma_frequency_eV": 2.36, "rms_fermi_velocity_1e5_m_per_s": 2.51, "resistivity_times_mean_free_path_1e-16_ohm_m2": 24.1, "lowest_plasma_frequency_eV": 1.91, "highest_plasma_frequency_eV": 2.78, "resistivity_times_mean_free_path_along_best_axis_1e-16_ohm_m2": 18.4, "resistivity_times_mean_free_path_along_worst_axis_1e-16_ohm_m2": 35.4}, "ground_state": {"method": "r²SCAN", "program": "our DFT code", "energy_above_hull_meV_per_atom": 25, "magnetic_order_without_4f_moments": "antiferromagnetic"}, "notes_on_the_results": {"notes": ["The plasma frequency is 2.78 eV along b, 2.31 along c and 1.91 along a, with a root mean square of 2.36. On their own k-mesh, these sums have 0.60 states per eV and atom at the Fermi level.", "The resistivity times λ is 18.4 × 10⁻¹⁶ Ω m² along b, 23.8 along c and 35.4 along a, with a harmonic mean of 24.1.", "The remaining notes are on the crystal's structure and ground state.", "Learned potentials relaxed some other structures of this formula and put them higher, and DFT didn't calculate them, so one may still be lower."]}, "run_times": {"this_property": ["Our DFT code, r²SCAN single point with band energies, 19 runs (12 atoms, 400 k-points, spin-polarised): from 32 s (bands at 320 k-points) to 95 s (bands at 664 k-points) on 16 vCPUs (AMD EPYC), summing to 19 min.", "BoltzTraP2, band interpolation and Boltzmann transport, 4 runs (12 atoms, 14 bands): from 4 s (104 irreducible k-points) to 21 s (1,922 irreducible k-points) on 4 vCPUs (Intel Xeon), summing to 35 s.", "BoltzTraP2, band interpolation and Boltzmann transport (12 atoms, 14 bands, 5,317 irreducible k-points): 2.7 min on 32 vCPUs (AMD EPYC).", "Together these used 6.6 vCPU-hours."]}}